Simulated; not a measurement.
{"formula": "RhPd3Pt3", "space_group": "R-3", "property": "magnetic ground state among collinear orders", "method": {"name": "r²SCAN", "program": "dft", "known_error": "On metals with no moment on V to Ni or in an f shell in our tests, it told rightly whether a magnet has a net moment or is an antiferromagnet in 4 of 7, gave moments to 7 of 18 that have no magnetic order, and made weak magnets' moments several times too large. Its competing phases and elements may have used any of our builds. Put on one zero, their energies agreed within 0.13 meV per atom in nine of ten, but about one magnetic run in fifty ended in another state."}, "notes": ["The moments are spins alone, and a site's is that within a sphere whose radius is about 0.4 of its atom's shortest bond.", "The values with spin–orbit coupling rest on a further run, with no atom moved and the spins started along c. All the others leave it out.", "The magnetic orders were compared without spin–orbit coupling, which is strong on Rh, and can change which is lowest.", "r²SCAN can give a metal moments that are too large, or that the real one lacks, and can choose the wrong order."], "caution": "Some of these results are doubtful; see the notes after them.", "values": {"magnetic_order": "ferromagnetic", "kind_of_order_is_decided_in_this_method": true, "net_moment_μB_per_formula_unit": 3.6, "magnetisation_T": 0.4, "site_moments_μB": {"Rh": 1.24, "Pd": 0.38, "Pt": 0.45}, "spin_polarisation_at_fermi_level_percent": -20, "with_spin_orbit": {"sizes_of_spin_moments_μB": {"Rh": 1.14, "Pd": 0.33, "Pt": 0.37}, "net_spin_moment_μB_per_formula_unit": 3.13}, "without_it_on_the_same_k_points": {"sizes_of_spin_moments_μB": {"Rh": 1.23, "Pd": 0.37, "Pt": 0.44}, "net_spin_moment_μB_per_formula_unit": 3.53}, "list_of_orders": [{"order": "parallel spins", "energy_meV_per_magnetic_atom": 0}, {"order": "spins opposed in half of the Pt–Rh pairs at 3.95 Å, 1/3 of the Rh–Rh pairs at 4.76 Å and 2/3 at 4.83 Å (0.8 μB on Rh and 0.2 μB on only 2/3 of the Pt)", "energy_meV_per_magnetic_atom": 91}, {"order": "spins opposed in none of the Rh–Rh pairs at 4.76 Å and all at 4.83 Å (0.7 μB on Rh and 0.1 μB on Pt)", "energy_meV_per_magnetic_atom": 103}]}, "structure": {"cell": {"a": 7.324, "c": 13.544}, "sites": [["Rh", "6c", 0, 0, 0.2474], ["Pd", "18f", 0.0477, 0.2375, 0.4157], ["Pt", "18f", 0.0513, 0.2408, 0.9162]], "relaxed_in": "r²SCAN", "starting_structure": "a calculated one from the Alexandria database"}, "ground_state": {"method": "r²SCAN", "program": "dft", "energy_above_hull_meV_per_atom": 24}, "notes_on_the_results": {"notes": ["By their coarse meshes of k-points, the list's energies can be several meV off.", "The polarisation is averaged over about 0.1 eV, and is negative since it favours the minority spin.", "This is the lowest state found from 12 collinear starts. The list's distances and energies, per Rh, are from rougher runs with fewer k-points, on the structure relaxed from parallel spins. With the two compared states relaxed and with the full k-points, the best other state lies 86 meV per Rh higher. The list leaves out further states, from +107 up."]}}